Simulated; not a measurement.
{"formula": "Ca3Mg3Zn2", "space_group": "P-62m", "property": "plasma frequency and Fermi velocity", "method": {"name": "r²SCAN", "program": "The DFT code and BoltzTraP2 26.3.1", "known_error": "In our tests on 28 metals, its plasma frequencies missed the measured ones by 13% in the median and were mostly too high, most of all in the magnets Fe and FeSn, at 1.7 and 2.6 times the measured."}, "notes": ["BoltzTraP2 interpolated the bands from 1288 irreducible k-points. The sums over the Fermi surface are at 300 K, without spin–orbit coupling. The plasma frequency is Drude's, unscreened. All electrons are taken to have one mean free path λ, which isn't calculated. Correlations that make electrons heavier are left out."], "values": {"plasma_frequency_eV": 4.75, "rms_fermi_velocity_1e5_m_per_s": 5.64, "resistivity_times_mean_free_path_1e-16_ohm_m2": 13.7, "lowest_plasma_frequency_eV": 4.56, "highest_plasma_frequency_eV": 5.11, "resistivity_times_mean_free_path_along_best_axis_1e-16_ohm_m2": 13.3, "resistivity_times_mean_free_path_along_worst_axis_1e-16_ohm_m2": 14.0}, "structure": {"cell": {"a": 7.829, "c": 4.051}, "sites": [["Ca", "3f", 0.4117, 0, 0], ["Mg", "3g", 0.7637, 0, 0.5], ["Zn", "2d", "1/3", "2/3", 0.5]], "relaxed_in": "r²SCAN", "starting_structure": "a calculated one from the Alexandria database"}, "ground_state": {"method": "r²SCAN", "program": "dft", "energy_above_hull_meV_per_atom": 76, "magnetic_order": "none"}, "notes_on_the_results": {"notes": ["The plasma frequency is 4.56 eV in the ab plane and 5.11 along c, with a root mean square of 4.75. On their own k-mesh, these sums have 0.73 states per eV and atom at the Fermi level.", "The resistivity times λ is 14.0 × 10⁻¹⁶ Ω m² in the ab plane and 13.3 along c, with a harmonic mean of 13.7."]}, "run_times": {"this_property": ["r²SCAN single point with band energies, 2 runs (8 atoms, 250 k-points): 20 s (bands at 49 k-points) and 22 s (bands at 108 k-points) on 4 vCPUs (AMD EPYC).", "r²SCAN single point with band energies, 7 runs (8 atoms, 250 k-points): from 10 s (bands at 228 k-points) to 37 s (bands at 1,288 k-points) on 16 vCPUs (AMD EPYC), summing to 2.0 min.", "BoltzTraP2, band interpolation and Boltzmann transport, 5 runs (8 atoms, 7 bands): from 7 s (49 irreducible k-points) to 30 s (1,288 irreducible k-points) on 4 vCPUs (AMD EPYC), summing to 78 s.", "Together these used 41 vCPU-minutes."]}}